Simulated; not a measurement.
{"formula": "Ti", "space_group": "Cmcm", "property": "phonon-limited electrical resistivity", "method": {"name": "An attempt at harmonic phonons and their coupling to each spin's electrons by linear response in PBEsol, without spin–orbit coupling", "program": "dft", "known_error": "It leaves out magnons and disorder of the spins, and in our tests it gave 0.24 to 0.79 times the measured resistivities of seven magnets that are ordered at 300 K, and Fe's current a polarisation of 21%, against 77% measured in a film (arXiv:2412.20531)."}, "notes": ["It's in PBEsol since we don't run r²SCAN's linear response on magnets."], "caution": "The crystal's structure or ground state is in some doubt; see the notes after the results.", "structure": {"cell": {"a": 2.811, "b": 10.767, "c": 4.56}, "sites": [["Ti", "4c", 0, 0.0631, 0.25], ["Ti", "4c", 0, 0.3178, 0.25]], "relaxed_in": "r²SCAN", "starting_structure": "a calculated one from the Alexandria database"}, "values": {"resistivity_300K_microohm_cm": null}, "ground_state": {"method": "r²SCAN", "program": "dft", "energy_above_hull_meV_per_atom": 29, "magnetic_order": "ferrimagnetic"}, "notes_on_the_results": {"notes": ["No value is given. PBEsol loses its moments, so the response would be of another state than the ground state's. Either state may be the real one.", "The remaining notes are on the crystal's structure and ground state.", "The crystal lies 29 meV per atom above another structure of this formula, one from the Materials Project in space group P6/mmm.", "DFT often gives a metal weak moments that the real one lacks, so this one's may not be real."]}, "run_times": {"this_property": ["PBEsol single point (4 atoms, 160 k-points, spin-polarised): 6 s on 4 vCPUs (Intel Xeon).", "PBEsol relaxation (4 atoms, 600 k-points, 6 steps): 19 s on 4 vCPUs (Intel Xeon).", "PBEsol relaxation, 2 runs (4 atoms, 3,600 k-points): 13 s (6 steps) and 13 s (spin-polarised, 2 steps) on 16 vCPUs (Intel Xeon).", "Together these used 8.6 vCPU-minutes."]}}